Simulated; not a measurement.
{"formula": "Zr3Au", "space_group": "Pm-3n", "property": "relaxed structure and ground state", "method": {"name": "r²SCAN+D4", "program": "dft", "in_general": "The crystal is relaxed with density functional theory in a plane-wave PAW code, using r²SCAN+D4, with spin. That is r²SCAN, a meta-GGA functional, with the D4 correction for dispersion forces. DFT starts from a learned potential's guess (PET-MAD or PET-OMat) where that lies near the starting structure, and from the starting structure too where the guess goes far. A few collinear magnetic orders are tried wherever a moment survives, and the relaxation keeps the starting symmetry unless such an order lowers it. All this is at 0 K, for perfectly ordered crystals, without zero-point energy, spin–orbit coupling or a Hubbard U. D4 adds an attraction between pairs of atoms, whose strength goes by their elements, their numbers of neighbours and their estimated charges, and a term for triples. For many elements the pairs' strength can change abruptly with the number of neighbours, which put steps of up to 40 meV per atom in the energies of their measured crystals as we scaled the cells. Such steps turned up with Be, Na, Mg, K, Ca, Cr, Mn, Fe, Co, Ni, Rb, Sr, Tc, Ru, Pd, In, Sn, Cs, Ba, Eu, Re, Os, Tl and Pb, though seldom with some of them. Smaller ones, of up to about 7 meV per atom, also turned up with some of the other elements, most often Mo and W."}, "structure": {"cell": {"a": 5.498}, "sites": [["Zr", "6c", 0.25, 0, 0.5], ["Au", "2a", 0, 0, 0]], "relaxed_in": "r²SCAN+D4", "starting_structure": "a measured one from the Crystallography Open Database", "before_relaxation": {"space_group": "Pm-3n", "cell": {"a": 5.486}, "sites": [["Zr", "6c", 0.25, 0, 0.5], ["Au", "2a", 0, 0, 0]]}}, "values": {"volume_Å3_per_atom": 20.78, "density_g_per_cm3": 9.4, "formation_energy_eV_per_atom": -0.369, "band_gap_eV": 0.0, "magnetic_order": "none"}, "measured": ["Measured at an unlisted temperature: a = 5.486 Å (Zeitschrift für Metallkunde 53, 433, 1962; COD 1510331). The relaxed volume is 0.7% larger."], "notes_on_the_results": {"notes": ["Relaxed Zr₃Au: space group Pm-3n, 8 atoms in the primitive cell, 20.78 Å³ per atom, 9.40 g/cm³", "Neighbours: Zr has 10 Zr (2 at 2.75 and 8 at 3.37 Å) and 4 Au at 3.07 Å. Au has 12 Zr at 3.07 Å [icosahedron].", "Formation energy: −0.369 eV per atom, from ω-Zr (space group P6/mmm; r²SCAN+D4 puts this form 13 meV per atom lower than hcp Zr) and fcc Au (space group Fm-3m).", "Magnetism: no moments. No lower state came from starting with parallel or opposed spins.", "Band gap (r²SCAN+D4): none, so it is a metal. The density of states at the Fermi level, averaged over about 0.1 eV, is 0.92 per eV per atom."]}, "run_times": {"this_calculation": ["r²SCAN+D4 single point, 12 runs: from 6 s (8 atoms, 256 k-points, light settings) to 44 s (16 atoms, 128 k-points, spin-polarised, light settings) on 4 vCPUs, summing to 3.4 min.", "r²SCAN+D4 single point, 4 runs (16 atoms, 128 k-points, spin-polarised, light settings): 10 to 22 s each on 16 vCPUs, summing to 64 s.", "r²SCAN+D4 relaxation (8 atoms, 256 k-points, 4 steps): 11 s on 4 vCPUs (Intel Xeon).", "r²SCAN+D4 single point with band energies (8 atoms, 256 k-points, bands at 68 k-points): 8 s on 4 vCPUs (AMD EPYC).", "Together these used 32 vCPU-minutes."]}}